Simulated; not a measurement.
{"formula": "YNi4Sn6", "space_group": "I-42m", "property": "electric field gradients and quadrupole couplings", "method": {"name": "r²SCAN", "program": "our DFT code", "known_error": "In our tests on 74 crystals, 83 quadrupole couplings of various elements lay typically 10% from the measured ones, and within 25% four times in five, though small ones can be far off."}, "notes": ["The gradients are for atoms at rest. Vzz is the tensor's principal value of largest size. A coupling is the size of eQVzz/h, for the isotope's tabulated quadrupole moment Q (Stone, IAEA, INDC(NDS)-0833, 2021). A site's number counts its element's sites in the structure's order.", "Spin–orbit coupling is left out, which can move the gradients at and beside Sn. In our tests it moved some heavy elements' by next to nothing, and Bi's in Bi₂Se₃ by over half.", "The gradient at Ni is less sure than the known error says. In our repeats of gradients over 0.3 × 10²¹ V/m² that passed our other checks, our DFT code's and VASP's sizes differed by over a quarter at 17 of 48 sites of Ni and 12 of 44 of Ir, against 4% of all others."], "caution": "Some of these results are doubtful; see the notes after them.", "values": {"sites": {"Y": {"Vzz_1e21_V_per_m2": 3.81, "asymmetry": 0.0}, "Ni": {"Vzz_1e21_V_per_m2": -2.35, "asymmetry": 0.04, "Vzz_axis": "at right angles to c", "isotope": "61Ni", "quadrupole_coupling_size_MHz": 9.19, "highest_NQR_line_MHz": 4.6}, "Sn1": {"Vzz_1e21_V_per_m2": 20.5, "asymmetry": 0.02}, "Sn2": {"Vzz_1e21_V_per_m2": -18.0, "asymmetry": 0.52}}}, "structure": {"cell": {"a": 6.764, "c": 9.324}, "sites": [["Y", "2a", 0, 0, 0], ["Ni", "8i", 0.1766, 0.1766, 0.4284], ["Sn", "4c", 0, 0.5, 0], ["Sn", "8i", 0.1729, 0.1729, 0.7073]], "relaxed_in": "r²SCAN", "starting_structure": "a guess, made by putting other elements into a structure that a learned potential had relaxed, and scaling its cell"}, "ground_state": {"method": "r²SCAN", "program": "our DFT code", "energy_above_hull_meV_per_atom": 89, "magnetic_order": "none"}, "notes_on_the_results": {"notes": ["Among the atoms of Ni, Vzz lies along 4 different directions.", "By Löwdin's projections, Ni's d orbitals hold 8.98 electrons, and dxy + dx²−y² − (dxz + dyz)/2 − dz² is −0.08, with z along the axis of Vzz. These counts move charge from anions to cations, so they compare only between sites with like neighbours, and to about 0.03 electron. A positive imbalance makes Vzz more positive, but uneven p orbitals, which aren't counted, often outweigh it.", "At Y, Sn1 and Sn2, a coarser mesh of k-points may change the gradient by up to a quarter, or by 0.04 × 10²¹ V/m² where it is small."]}, "run_times": {"this_property": ["Our DFT code, r²SCAN single point with electric field gradients (11 atoms, 10×10×10 k-mesh): 18 s on 16 vCPUs (AMD EPYC).", "Our DFT code, r²SCAN single point with electric field gradients (11 atoms, 432 k-points): 26 s on 4 vCPUs (AMD EPYC).", "Our DFT code, r²SCAN single point (11 atoms, 432 k-points): 38 s on 4 vCPUs (AMD EPYC).", "Together these used 9.1 vCPU-minutes."]}}